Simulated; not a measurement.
{"material": "amorphous SiO₂/largely crystalline HfO₂ with an oxide layer of 50% Ge and 50% Pm", "family": "dipole layers between amorphous silica and largely crystalline hafnia", "design": {"dopant": "Pm", "codopant": "Ge", "share": 50}, "added_cations_1e14_per_cm2": {"Ge": 3.63, "Pm": 3.63}, "method": "Learned potentials made this structure. NEP89 quenched the two films, and PET-MAD relaxed them, and then, with every mass set to 25 u, melted the middle of the stack at 5000 K, held it at 3200 K for 4.5 ps, cooled it to 1400 K in 9 ps and then to 100 K, and relaxed it. r²SCAN in our DFT code at 500 eV (PAW, Γ point, dipole correction) then relaxed it for up to 12 steps, towards 0.12 eV/Å. Atoms tagged 0 stayed where the potentials put them, and those tagged 2 moved as one body. The undoped stacks' and crystalline oxides' values were calculated beforehand in our DFT code, with the same PAW files. A threshold shift is the vacuum step of a blank, which is the same stack with a layer of HfO₂, less this stack's. The learned potential is poor for open 4f shells, so it melted La in place of Pm, and only the DFT relaxation tells the two apart. There Pm is trivalent, with its 4f electrons held in the core, so their levels are left out of the gap.", "check_against_measurements": "This method missed its check: for six elements, differences between mean shifts were 0.32 V off, where 0.25 was allowed and predicting no change gives 0.44. That supports a large change's direction, and not its size. The other quantities are unchecked. No measured shift was compared for Ge. No measured shift was compared for Pm.", "limits": "There is no silicon channel, gate metal or fixed charge, and the layer was put at the interface by hand. The potentials have no explicit long-range electrostatics. PET-MAD's energies favour large dipoles more than r²SCAN's do, so it probably exaggerates differences between layers. The slab's free faces can set its gap. The melt's height is fixed by an assumed volume for each oxide, which the added thickness mostly repeats.", "note": "This is one small glass. Its step scatters from glass to glass by 0.6 to 1.2 V, depending on the layer, so only the mean of many is a prediction. A state's shares are as our DFT code divides it among the atoms, and another division would give other shares.", "caution": "Some of these results are doubtful; see the notes after them.", "zero_of_the_shifts": "The blank only adds HfO₂ to HfO₂, which should shift nothing, yet its vacuum step lies 0.26 ± 0.05 V from that of the stack with no layer, for an unknown cause. So the zero of these shifts is unsure by about that much, and those from the blank were mostly more negative than the measured ones. This layer's mean shift is negative from the blank and positive from the stack with no layer, so the calculation doesn't show which way it moves a threshold.", "threshold_shift_of_all_cells_V": {"mean": -0.233, "standard_error": 0.072, "cells": 126, "mean_from_the_stack_with_no_layer": 0.036}, "r2SCAN": {"vacuum_step_hafnia_less_silica_eV": -1.257, "slab_gap_eV": 4.109, "highest_filled_state_shares": {"O": 0.94, "Si": 0.0, "Hf": 0.05, "Pm": 0.0, "Ge": 0.0}, "lowest_empty_state_shares": {"O": 0.59, "Si": 0.02, "Hf": 0.08, "Pm": 0.16, "Ge": 0.15}, "threshold_shift_V": -0.171, "largest_force_left_eV_per_angstrom": 0.093, "dopants": {"Ge": {"effective_coordination_number": 3.98, "oxygen_bond_angstrom": 1.758, "share_of_its_oxygens_on_Si": 0.43, "share_of_its_oxygens_on_Hf": 0.43}, "Pm": {"effective_coordination_number": 4.91, "oxygen_bond_angstrom": 2.334, "share_of_its_oxygens_on_Si": 0.38, "share_of_its_oxygens_on_Hf": 0.71}}, "Si_O_Si_bridges": 41, "oxygens_on_one_Si": 14, "O_O_bonds": 0}, "structure_from_the_learned_potentials": {"cell_angstrom": [10.5, 10.5, 29.0], "elements": "O Si Si Si O O O Si O O O Si Si O Si O Si Si Si O Si O O Si O O O Si Si O O O O O Si O O Si O O Si O O O O Si O O Si O O O O Si O Si O O O Si Si O O Si O O O O O O O O O O O O O O O Hf O O O Hf O O O Hf O O Hf O Hf O O O O Hf O O O Hf O O Hf O O Hf Hf Hf O O O Hf O Hf O O O O O Hf Hf Hf Hf O O O Hf Hf O O Hf O O O Hf Hf Hf O Hf O O O O O O Pm O Ge O Pm O Ge Pm O O O O O O Ge O O Ge Pm", "tags": "0011110000011011100100011010011000111010011111001101010011111000110111101221211111121212122121112112222112212112212122121212211112221222112122211111111111111111111111", "positions_angstrom": [[3.377, 3.662, 5.736], [4.443, 4.417, 6.72], [7.234, 6.667, 8.845], [5.55, 0.227, 13.643], [7.709, 9.666, 11.417], [9.953, 8.705, 11.379], [4.053, 10.207, 8.185], [3.452, 9.07, 7.182], [10.32, 10.194, 5.55], [0.429, 7.787, 6.833], [9.6, 4.135, 7.047], [3.658, 9.026, 11.889], [4.507, 0.487, 9.532], [0.727, 4.237, 5.092], [5.796, 5.094, 15.149], [3.87, 1.959, 9.738], [0.864, 7.903, 11.283], [1.226, 7.245, 8.181], [0.24, 4.218, 8.166], [1.124, 4.485, 14.04], [5.361, 7.169, 6.664], [0.87, 9.965, 8.004], [9.397, 2.346, 5.059], [8.763, 9.075, 10.305], [0.78, 1.227, 9.895], [4.699, 8.564, 6.278], [8.314, 1.919, 10.818], [9.644, 3.925, 5.46], [10.428, 0.563, 8.68], [2.046, 8.831, 11.9], [9.161, 10.24, 9.27], [4.219, 6.012, 6.597], [7.773, 5.666, 7.692], [6.551, 6.678, 5.672], [1.378, 2.293, 11.004], [4.146, 4.833, 10.518], [9.877, 3.771, 9.481], [0.819, 9.331, 6.504], [7.4, 4.745, 14.797], [2.749, 7.837, 8.019], [1.814, 3.294, 5.939], [8.241, 7.798, 9.444], [2.407, 1.88, 12.17], [4.326, 7.561, 11.651], [5.894, 6.705, 15.072], [1.659, 5.9, 13.416], [6.019, 4.172, 6.327], [0.948, 5.666, 8.277], [6.697, 1.699, 10.972], [6.107, 0.791, 9.752], [9.992, 1.498, 7.426], [8.609, 0.485, 16.306], [1.41, 1.772, 5.528], [3.566, 3.567, 9.678], [2.364, 9.515, 6.054], [7.235, 5.285, 6.182], [3.122, 5.278, 12.943], [2.002, 3.545, 10.136], [0.892, 7.706, 9.69], [9.281, 3.246, 10.906], [6.844, 4.679, 11.248], [4.112, 3.984, 8.244], [5.928, 7.349, 8.192], [10.37, 1.303, 5.845], [6.79, 5.715, 10.039], [0.059, 2.857, 11.792], [1.483, 3.366, 7.537], [6.08, 1.211, 12.421], [4.023, 9.981, 10.673], [6.183, 3.247, 10.853], [0.886, 6.486, 12.088], [8.346, 4.826, 5.066], [0.947, 10.341, 15.951], [3.336, 5.248, 22.124], [10.334, 10.497, 22.121], [8.55, 1.28, 20.282], [6.834, 7.776, 21.934], [5.073, 1.648, 20.229], [0.098, 1.55, 18.055], [5.147, 5.537, 18.468], [5.07, 6.668, 20.239], [1.576, 1.182, 20.248], [7.006, 9.427, 18.009], [10.335, 3.774, 23.509], [10.16, 9.233, 18.056], [8.583, 2.481, 23.881], [1.367, 3.685, 19.794], [1.585, 1.111, 22.403], [3.09, 1.334, 18.112], [5.084, 7.733, 23.889], [3.336, 3.773, 23.506], [9.828, 6.07, 15.275], [5.086, 1.11, 22.403], [2.853, 9.166, 17.713], [1.65, 6.594, 20.284], [1.465, 9.107, 19.841], [3.333, 2.522, 21.92], [8.42, 5.321, 18.675], [4.971, 9.15, 19.556], [1.589, 4.921, 23.94], [3.335, 10.495, 22.118], [8.585, 6.366, 22.421], [1.584, 2.48, 23.874], [6.516, 1.801, 17.907], [1.804, 5.264, 18.711], [8.585, 10.177, 23.937], [10.336, 5.25, 22.128], [6.788, 8.138, 19.782], [10.334, 9.03, 23.516], [1.436, 0.068, 18.314], [6.55, 4.351, 19.274], [5.085, 2.479, 23.875], [10.327, 2.526, 21.922], [10.383, 4.234, 15.739], [5.085, 4.92, 23.939], [10.216, 7.943, 19.85], [10.326, 7.777, 21.934], [8.582, 7.734, 23.896], [10.365, 6.391, 18.352], [6.834, 2.524, 21.921], [8.737, 8.245, 16.096], [8.584, 1.114, 22.406], [6.955, 2.446, 19.767], [5.087, 6.362, 22.417], [6.836, 3.773, 23.509], [8.555, 8.984, 20.046], [3.318, 6.623, 18.195], [8.609, 6.503, 20.321], [3.254, 8.056, 19.686], [3.335, 9.029, 23.512], [6.837, 5.249, 22.126], [1.586, 10.176, 23.934], [10.274, 2.355, 19.802], [5.084, 10.176, 23.935], [1.582, 7.734, 23.888], [8.587, 4.922, 23.941], [7.961, 6.787, 14.917], [3.214, 2.448, 19.788], [6.835, 9.028, 23.515], [3.69, 4.195, 18.958], [1.585, 6.363, 22.417], [6.836, 10.496, 22.121], [3.333, 7.774, 21.932], [6.919, 6.73, 18.253], [6.85, 9.838, 14.072], [4.292, 9.77, 13.198], [1.902, 7.079, 14.46], [7.222, 2.585, 15.96], [1.426, 4.586, 16.856], [10.061, 0.616, 15.243], [8.396, 4.404, 11.634], [3.028, 2.872, 14.061], [10.037, 2.342, 15.011], [8.251, 9.39, 13.086], [0.831, 7.799, 16.217], [5.63, 4.639, 16.715], [5.112, 1.075, 14.959], [8.333, 7.664, 13.251], [5.99, 5.424, 12.417], [8.816, 4.118, 17.045], [9.619, 10.29, 13.729], [8.565, 9.512, 17.301], [8.856, 3.735, 19.753], [4.885, 3.981, 14.428], [4.376, 5.855, 11.885], [4.891, 10.442, 17.51]]}, "structure_after_r2SCAN": {"cell_angstrom": [10.5, 10.5, 29.0], "elements": "O Si Si Si O O O Si O O O Si Si O Si O Si Si Si O Si O O Si O O O Si Si O O O O O Si O O Si O O Si O O O O Si O O Si O O O O Si O Si O O O Si Si O O Si O O O O O O O O O O O O O O O Hf O O O Hf O O O Hf O O Hf O Hf O O O O Hf O O O Hf O O Hf O O Hf Hf Hf O O O Hf O Hf O O O O O Hf Hf Hf Hf O O O Hf Hf O O Hf O O O Hf Hf Hf O Hf O O O O O O Pm O Ge O Pm O Ge Pm O O O O O O Ge O O Ge Pm", "tags": "0011110000011011100100011010011000111010011111001101010011111000110111101221211111121212122121112112222112212112212122121212211112221222112122211111111111111111111111", "positions_angstrom": [[3.377, 3.662, 5.736], [4.443, 4.417, 6.72], [7.217, 6.648, 8.849], [5.436, 0.159, 13.606], [7.61, 9.585, 11.352], [9.859, 8.656, 11.374], [4.053, 10.207, 8.185], [3.452, 9.07, 7.182], [10.32, 10.194, 5.55], [0.429, 7.787, 6.833], [9.6, 4.135, 7.047], [3.542, 8.985, 11.888], [4.44, 0.465, 9.557], [0.727, 4.237, 5.092], [5.466, 4.7, 15.13], [3.797, 1.943, 9.73], [0.761, 7.853, 11.277], [1.226, 7.245, 8.181], [0.24, 4.218, 8.166], [0.827, 4.376, 13.982], [5.361, 7.169, 6.664], [0.87, 9.965, 8.004], [9.397, 2.346, 5.059], [8.716, 9.058, 10.27], [0.766, 1.222, 9.883], [4.699, 8.564, 6.278], [8.242, 1.917, 10.8], [9.644, 3.925, 5.46], [10.428, 0.563, 8.68], [1.938, 8.76, 11.923], [9.157, 10.237, 9.267], [4.219, 6.012, 6.597], [7.773, 5.666, 7.692], [6.551, 6.678, 5.672], [1.315, 2.305, 10.976], [4.063, 4.804, 10.571], [9.831, 3.782, 9.465], [0.819, 9.331, 6.504], [7.06, 4.344, 14.813], [2.749, 7.837, 8.019], [1.814, 3.294, 5.939], [8.246, 7.773, 9.395], [2.327, 1.86, 12.132], [4.223, 7.509, 11.722], [5.53, 6.317, 15.078], [1.38, 5.828, 13.429], [6.019, 4.172, 6.327], [0.948, 5.666, 8.277], [6.63, 1.68, 10.987], [6.03, 0.771, 9.776], [9.992, 1.498, 7.426], [8.187, 0.126, 16.285], [1.41, 1.772, 5.528], [3.522, 3.557, 9.672], [2.364, 9.515, 6.054], [7.235, 5.285, 6.182], [2.891, 5.278, 12.988], [1.944, 3.553, 10.109], [0.862, 7.708, 9.681], [9.202, 3.25, 10.878], [6.747, 4.666, 11.248], [4.112, 3.984, 8.244], [5.928, 7.349, 8.192], [10.37, 1.303, 5.845], [6.736, 5.707, 10.04], [-0.015, 2.851, 11.755], [1.483, 3.366, 7.537], [6.047, 1.14, 12.418], [3.915, 9.921, 10.65], [6.099, 3.226, 10.866], [0.703, 6.426, 12.057], [8.346, 4.826, 5.066], [0.491, 9.79, 16.123], [2.786, 4.707, 22.136], [9.785, 9.956, 22.132], [8.009, 0.796, 20.305], [6.285, 7.234, 21.945], [4.52, 1.118, 20.148], [-0.428, 1.034, 18.085], [4.621, 5.079, 18.424], [4.528, 6.136, 20.224], [1.034, 0.693, 20.274], [6.513, 8.97, 18.026], [9.786, 3.233, 23.521], [9.582, 8.751, 18.082], [8.034, 1.939, 23.892], [0.809, 3.21, 19.736], [1.036, 0.57, 22.415], [2.52, 0.961, 18.14], [4.535, 7.192, 23.901], [2.786, 3.231, 23.518], [9.369, 5.748, 15.195], [4.537, 0.568, 22.415], [2.554, 8.8, 17.982], [1.117, 6.087, 20.292], [0.912, 8.597, 19.855], [2.784, 1.98, 21.932], [7.897, 4.853, 18.631], [4.534, 8.664, 19.796], [1.039, 4.379, 23.952], [2.786, 9.953, 22.129], [8.036, 5.825, 22.432], [1.035, 1.939, 23.886], [6.118, 1.368, 17.965], [1.284, 4.822, 18.688], [8.036, 9.636, 23.949], [9.786, 4.709, 22.14], [6.313, 7.61, 19.821], [9.785, 8.488, 23.528], [0.951, -0.422, 18.335], [6.021, 3.907, 19.25], [4.536, 1.938, 23.887], [9.778, 1.984, 21.934], [9.936, 3.895, 15.635], [4.536, 4.378, 23.951], [9.688, 7.462, 19.864], [9.777, 7.236, 21.946], [8.033, 7.193, 23.907], [9.86, 5.964, 18.32], [6.284, 1.982, 21.933], [8.236, 7.877, 16.012], [8.035, 0.572, 22.418], [6.462, 2.031, 19.812], [4.538, 5.82, 22.429], [6.287, 3.231, 23.52], [8.031, 8.485, 20.148], [2.784, 6.179, 18.187], [8.075, 5.984, 20.307], [2.756, 7.581, 19.712], [2.786, 8.487, 23.524], [6.288, 4.707, 22.137], [1.037, 9.634, 23.946], [9.733, 1.847, 19.807], [4.535, 9.634, 23.947], [1.033, 7.192, 23.899], [8.038, 4.38, 23.953], [7.54, 6.465, 14.73], [2.622, 2.032, 19.804], [6.286, 8.486, 23.527], [3.156, 3.748, 18.94], [1.036, 5.822, 22.429], [6.287, 9.954, 22.132], [2.783, 7.232, 21.944], [6.399, 6.256, 18.234], [6.635, 9.62, 13.962], [4.123, 9.784, 13.176], [1.458, 6.935, 14.56], [6.786, 2.174, 16.046], [0.935, 4.264, 16.778], [9.737, 0.22, 15.338], [8.308, 4.388, 11.632], [2.617, 2.896, 14.009], [9.906, 1.932, 15.051], [8.04, 9.156, 13.018], [0.163, 7.332, 16.265], [5.188, 4.15, 16.656], [5.096, 1.004, 14.933], [8.036, 7.423, 13.121], [5.889, 5.398, 12.432], [8.452, 3.713, 17.007], [9.412, 9.945, 13.784], [8.038, 9.122, 17.253], [8.306, 3.231, 19.696], [4.556, 3.766, 14.219], [4.226, 5.796, 11.98], [4.477, 10.169, 18.084]]}, "notes_on_the_results": {"known_limit": "Where our DFT code holds a lanthanide's 4f shell in the core, it uses pslibrary's PAW files with an added f projector. That projector was set by agreement with VASP, so a repeat in VASP isn't wholly independent. "}, "run_times": ["melt and quench of 2 cells with the learned potential PET-MAD, 64 runs (166 atoms): 2,229 to 7,440 s each on 4 vCPUs (AMD EPYC, Intel Xeon).", "r²SCAN relaxation in our DFT code, 127 runs (166 atoms): 146 to 2,264 s each on 16 vCPUs (AMD EPYC, Intel Xeon).", "HSE06 single point in our DFT code, 4 runs (166 atoms): 524 to 1,050 s each on 16 vCPUs (AMD EPYC, Intel Xeon)."]}